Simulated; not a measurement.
{"formula": "Rb2UBr5", "space_group": "Pnma", "property": "Bader charges", "method": {"name": "r²SCAN+U (U = 1 eV on uranium), with Bader's analysis of the density", "program": "our DFT code", "known_error": "In our tests on over 100 crystals, our DFT code's and VASP's mean charges of an element differed by 0.01 e in the median, and by about 0.3 e at most, in perchlorates, where our DFT code's match a calculation with all the electrons."}, "notes": ["A Bader charge is not an oxidation state: in a salt it's usually smaller, and in an alloy it also counts how the atoms share the space.", "Our own script averages the atoms' charges, and gives any maximum of the density on a bond between two like atoms of a non-metal or metalloid to those atoms.", "The values leave out spin–orbit coupling.", "The remaining notes are on the crystal's structure and ground state.", "The ground state's moments on uranium are the spins alone, without the orbital moments that spin–orbit coupling brings. The real moments on uranium, and their order, may be quite different, or they may vanish.", "In our tests on UO₂, CeO₂ and CeF₃, the gap in r²SCAN+U was about 1 to 3 eV too narrow (against the measured gaps in Chen and Kaltsoyannis, J. Phys. Chem. C 126, 11426, 2022; Lukens et al., Chemical Science, 2023; and Itoh et al., Journal of Luminescence, 2009).", "With spin–orbit coupling a gap in r²SCAN+U is usually too narrow, so it needn't be nearer the real one than the gap without.", "r²SCAN+U can choose the wrong magnetic order, or give one to a crystal that really has none."], "caution": "The crystal's structure or ground state is in some doubt; see the notes after the results.", "structure": {"cell": {"a": 13.825, "b": 9.432, "c": 8.673}, "sites": [["Rb", "8d", 0.1711, 0.0069, 0.0607], ["U", "4c", 0.0047, 0.25, 0.5742], ["Br", "4c", 0.0081, 0.25, 0.9196], ["Br", "4c", 0.1818, 0.25, 0.3823], ["Br", "4c", 0.2968, 0.25, 0.8424], ["Br", "8d", 0.0743, 0.5446, 0.6663]], "relaxed_in": "r²SCAN+U (U = 1 eV on uranium)", "starting_structure": "a calculated one from the Materials Project"}, "values": {"mean_charges_e": {"Rb": 0.86, "U": 2.04, "Br": -0.75}, "mean_basin_volumes_Å3": {"Rb": 28.6, "U": 22.9, "Br": 40.5}}, "ground_state": {"method": "r²SCAN+U", "program": "our DFT code", "energy_above_hull_meV_per_atom": 0, "magnetic_order": "ferromagnetic", "kind_of_order_is_decided_in_this_method": false}, "notes_on_the_results": {"notes": ["The remaining notes are on the crystal's structure and ground state.", "The magnetic order is undecided, since the lowest states are too close to rank with confidence.", "The ground state's band edges weren't searched for again with spin–orbit coupling, so its gap with that may be too wide."]}, "run_times": {"this_property": ["Our DFT code, r²SCAN+U single point with Bader charges (32 atoms, 48 k-points, spin-polarised): 3.2 min on 16 vCPUs (Intel Xeon)."]}}